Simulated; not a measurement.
{"material": "amorphous Si₀.₇Zn₀.₃O₁.₇ on monolayer WS₂", "family": "amorphous insulators on monolayer channels", "design": {"channel": "WS2", "host": "Si", "guest": "Zn", "share": 0.3, "nitrogen": 0}, "what": "one periodic stack of amorphous Si₀.₇Zn₀.₃O₁.₇ and monolayer WS₂, with two interfaces", "formula": "W12Zn15H8O89S24Si35", "method": "A stack is periodic, with one perfect trigonal prismatic sheet of 12 formula units between the two faces of a film of the insulator. The film was melted and quenched alone by the learned potential PET-MAD, with every mass set to 25 u, and four hydrogens on each face, which extra anions balance (two H₂O in an oxide). Restraints kept it within 21 Å, the anions apart, and each hydrogen on an anion near its face. That potential, with D3's dispersion, laid the sheet on the film and set the stack's height. Then r²SCAN+rVV10 relaxed its atoms for up to about eight steps at Γ, and r²SCAN at one other k-point lined up the sheet and the film's middle by the potentials at their atoms. The insulator's edges are medians over 6 cells of the glass alone, which PET-MAD quenched and r²SCAN relaxed. They are from PBE0 with 1/ε∞ of exact exchange, in one snapshot of PET-MAD's zero-point and 300 K vibrations. The sheet is cut from the 2H crystal, as r²SCAN+rVV10 relaxes that. Its edges are the free sheet's in HSE06, each moved as spin–orbit coupling moves r²SCAN's. The code is our DFT code, but for the crystal, the spin–orbit shifts and the glass's ε∞, which are VASP's.", "check_against_measurements": {"summary": "This method failed its check, against 20 barriers for holes by photoemission on MoS₂ and WS₂ of one or more layers. A change of insulator was 1.31 eV off (root mean square), where 0.5 was allowed and predicting no change gives 1.28. The values were 1.0 eV off, and the worst, one each of TiO₂ and ZnO, 2.5 eV. Three changes of channel on silica were 0.95 eV off, against 0.57. Six conduction edges by internal photoemission were from 0.4 eV too low to 1.4 eV too high. These figures are from before hydrogen was tethered to the anions in the melt. The channel's gap, which the barrier for electrons subtracts, is unchecked, as are the density, the permittivity and the bonds.", "properties": {}}, "caveats": ["The barriers rest on the dipoles of the film's faces, which the potential and the assumed amount of hydrogen set, and the standard errors leave that out. The potential feels no long-range field, and nothing keeps a film unpolarised. So a stack's barriers are for the film's middle, between faces whose own can differ by 2 eV. An insulator that is grown on a sheet may meet it quite differently, and its screening of the sheet's gap isn't included.", "A stack has a gap if r²SCAN gives it over 0.3 eV at its one k-point. The others are averaged in, and the mean is unsound if they are the majority.", "By our own rule, a cell is partly crystallised if its cations' strongest Bragg peak is over half a perfect crystal's. Glassy ones have 0.15 to 0.4 of it, and some lie between.", "The hybrid's gaps of these glasses can miss those of real films by about 2 eV either way. Silica's is 9.9 eV against a measured 8.9 (Afanas'ev and Stesmans, 2000).", "The quick quench leaves defects in some films, such as molecules of water, or silicon with under four anions."], "against_photoemission": "This very pair wasn't compared. In the check's SiO₂ on monolayer WS₂, the barrier for holes is 0.97 eV above one group's measured value. In the check's SiO₂ on multilayer WS₂, the insulator's conduction edge over the channel's valence edge is 0.59 eV above one group's measured value, and the barrier for holes is 0.85 eV above one group's measured value. This design may miss by another amount.", "this_stack": {"electron_barrier_ev": 1.442, "hole_barrier_ev": 4.069, "r2scan_gap_at_one_k_point_ev": 2.392}, "mean_of_all_stacks": {"electron_barrier_ev": 1.746, "hole_barrier_ev": 3.765, "percent_with_a_gap": 100.0}, "partly_crystallised": false, "strongest_bragg_peak_of_the_cations": 0.234, "closest_pair_across_without_hydrogen": {"atoms": "S–O", "angstrom": 2.89}, "hydrogens_on_no_anion": 0, "oxygens_with_two_or_more_hydrogens": 1, "silicons_with_under_four_anions": 0, "quench_ps": 14.4, "structure_from_learned_potential": {"lattice_angstrom": [[10.97, 0.0, 0.0], [-5.485, 9.5, 0.0], [0.0, 0.0, 27.526]], "sites_fractional": [["W", 0.183, 0.6959, 0.059], ["S", 0.8491, 0.3619, 0.0014], ["S", 0.8489, 0.3625, 0.1149], ["W", 0.3495, 0.0296, 0.0601], ["S", 0.0169, 0.6962, 0.0026], ["S", 0.0152, 0.6943, 0.1154], ["W", 0.1819, 0.1954, 0.059], ["S", 0.8506, 0.8623, 0.0014], ["S", 0.8475, 0.8622, 0.1149], ["W", 0.349, 0.5286, 0.0581], ["S", 0.0165, 0.1954, 0.0015], ["S", 0.0149, 0.1959, 0.1154], ["W", 0.5161, 0.8629, 0.0592], ["S", 0.1823, 0.5294, 0.0018], ["S", 0.1825, 0.5281, 0.1146], ["W", 0.5154, 0.362, 0.0583], ["S", 0.1829, 0.0279, 0.0029], ["S", 0.1814, 0.029, 0.1163], ["W", 0.6827, 0.6962, 0.0578], ["S", 0.3483, 0.3613, 0.0017], ["S", 0.3498, 0.3634, 0.1153], ["W", 0.8493, 0.029, 0.0583], ["S", 0.5149, 0.6967, 0.0014], ["S", 0.516, 0.6948, 0.115], ["W", 0.6826, 0.1955, 0.0586], ["S", 0.3504, 0.8653, 0.0038], ["S", 0.3491, 0.8616, 0.1165], ["W", 0.849, 0.5283, 0.0583], ["S", 0.5145, 0.1941, 0.0022], ["S", 0.5174, 0.198, 0.1158], ["W", 0.0152, 0.8621, 0.0593], ["S", 0.6826, 0.5287, 0.0013], ["S", 0.6821, 0.5295, 0.114], ["W", 0.0152, 0.3613, 0.0583], ["S", 0.6817, 0.0283, 0.0019], ["S", 0.6833, 0.0295, 0.1156], ["Si", 0.5568, 0.4526, 0.7685], ["O", 0.0824, 0.2621, 0.719], ["O", 0.1394, 0.9188, 0.2345], ["O", 0.3178, 0.9034, 0.5848], ["O", 0.5756, 0.5294, 0.5336], ["O", 0.4588, 0.11, 0.4808], ["O", 0.5659, 0.9385, 0.5936], ["O", 0.087, 0.2195, 0.4432], ["O", 0.1527, 0.4794, 0.3905], ["Si", 0.5242, 0.5063, 0.4188], ["O", 0.2648, 0.3947, 0.5132], ["O", 0.4437, 0.9064, 0.4212], ["O", 0.6026, 0.5502, 0.7201], ["O", 0.3499, 0.6732, 0.5801], ["Si", 0.6147, 0.5143, 0.5888], ["O", 0.1698, 0.7234, 0.8258], ["O", 0.2447, 0.0916, 0.5866], ["Si", 0.5448, 0.0388, 0.4552], ["O", 0.9653, 0.5376, 0.7717], ["Zn", 0.2901, 0.9019, 0.3815], ["Si", 0.7032, 0.099, 0.3649], ["O", 0.7549, 0.3574, 0.4993], ["Si", 0.921, 0.4511, 0.5071], ["Si", 0.2274, 0.2687, 0.2823], ["Si", 0.6802, 0.4987, 0.3344], ["O", 0.1437, 0.5193, 0.2974], ["Si", 0.981, 0.4507, 0.6564], ["Si", 0.4012, 0.8245, 0.6012], ["O", 0.3997, 0.5954, 0.6973], ["O", 0.5805, 0.3443, 0.3116], ["O", 0.5845, 0.6597, 0.2392], ["O", 0.8108, 0.0736, 0.7087], ["Si", 0.8307, 0.2257, 0.8373], ["Zn", 0.1675, 0.3056, 0.6591], ["O", 0.3943, 0.6605, 0.3405], ["Si", 0.2838, 0.6401, 0.6889], ["O", 0.043, 0.8396, 0.3227], ["O", 0.1313, 0.3039, 0.2454], ["Zn", 0.9756, 0.6715, 0.3535], ["O", 0.3548, 0.4059, 0.4214], ["O", 0.0102, 0.9007, 0.8134], ["O", 0.5362, 0.8019, 0.8453], ["O", 0.855, 0.6246, 0.8353], ["O", 0.047, 0.8167, 0.5897], ["O", 0.9129, 0.3478, 0.6109], ["Si", 0.1618, 0.9615, 0.2923], ["O", 0.6632, 0.1606, 0.4177], ["O", 0.9076, 0.2395, 0.7864], ["Si", 0.243, 0.3098, 0.462], ["Zn", 0.9976, 0.2474, 0.394], ["O", 0.157, 0.1077, 0.2996], ["O", 0.369, 0.3043, 0.2533], ["Zn", 0.4146, 0.1998, 0.6266], ["O", 0.8597, 0.2257, 0.3538], ["Si", 0.3285, 0.1887, 0.7184], ["O", 0.5937, 0.4223, 0.4438], ["Si", 0.1289, 0.7072, 0.8842], ["Si", 0.5576, 0.6316, 0.6825], ["O", 0.2479, 0.0259, 0.4147], ["Si", 0.8276, 0.4863, 0.8056], ["Zn", 0.6534, 0.7138, 0.8388], ["O", 0.0871, 0.2549, 0.5946], ["O", 0.9758, 0.5012, 0.4508], ["O", 0.9976, 0.3631, 0.524], ["O", 0.2556, 0.3733, 0.3283], ["O", 0.7153, 0.8508, 0.5428], ["Zn", 0.5231, 0.7851, 0.3938], ["O", 0.318, 0.9821, 0.3109], ["O", 0.9184, 0.9019, 0.7251], ["O", 0.0972, 0.8046, 0.743], ["O", 0.5336, 0.531, 0.8139], ["O", 0.4082, 0.1114, 0.6912], ["Si", 0.2899, 0.058, 0.4692], ["O", 0.341, 0.5059, 0.8697], ["Si", 0.2461, 0.5149, 0.3403], ["O", 0.6232, 0.4382, 0.2218], ["O", 0.8066, 0.8036, 0.8799], ["O", 0.6856, 0.077, 0.8363], ["Si", 0.6793, 0.9726, 0.5489], ["O", 0.4934, 0.9295, 0.7682], ["Si", 0.1133, 0.6831, 0.7708], ["Si", 0.5184, 0.3075, 0.2565], ["Zn", 0.6228, 0.7029, 0.5031], ["O", 0.3027, 0.5746, 0.2242], ["O", 0.1537, 0.5102, 0.6595], ["Zn", 0.4305, 0.9627, 0.7122], ["O", 0.7823, 0.609, 0.5974], ["Si", 0.943, 0.6487, 0.5937], ["O", 0.8042, 0.5038, 0.3686], ["O", 0.2497, 0.6478, 0.469], ["O", 0.1869, 0.0711, 0.7444], ["O", 0.8216, 0.1148, 0.563], ["Si", 0.7789, 0.9173, 0.7238], ["Zn", 0.5743, 0.3493, 0.5108], ["O", 0.1912, 0.935, 0.508], ["Zn", 0.4804, 0.7328, 0.2696], ["O", 0.9276, 0.235, 0.8833], ["Si", 0.6016, 0.93, 0.8062], ["O", 0.6165, 0.9987, 0.4985], ["O", 0.5899, 0.0937, 0.3257], ["O", 0.5447, 0.5686, 0.6287], ["O", 0.0142, 0.4447, 0.2113], ["O", 0.2255, 0.662, 0.7394], ["O", 0.4958, 0.1521, 0.2449], ["Si", 0.4732, 0.0253, 0.2831], ["Si", 0.9286, 0.2323, 0.7288], ["O", 0.3633, 0.7985, 0.6621], ["O", 0.0505, 0.7979, 0.8941], ["O", 0.5584, 0.6605, 0.4394], ["O", 0.0276, 0.541, 0.899], ["Zn", 0.7403, 0.3727, 0.4245], ["O", 0.6656, 0.8002, 0.6866], ["O", 0.2712, 0.7582, 0.913], ["O", 0.9734, 0.591, 0.6448], ["Zn", 0.2228, 0.2353, 0.556], ["Si", 0.196, 0.9339, 0.5668], ["Si", 0.0518, 0.9214, 0.7567], ["O", 0.4676, 0.894, 0.258], ["Si", 0.1369, 0.5917, 0.4274], ["O", 0.9015, 0.3514, 0.7022], ["Si", 0.1425, 0.4576, 0.2436], ["Si", 0.9549, 0.2643, 0.5726], ["O", 0.6896, 0.9505, 0.3751], ["O", 0.7612, 0.6129, 0.2923], ["O", 0.6863, 0.4232, 0.7748], ["O", 0.3184, 0.2717, 0.6711], ["O", 0.8323, 0.6926, 0.2027], ["Si", 0.6955, 0.6074, 0.2379], ["O", 0.1392, 0.7075, 0.3907], ["O", 0.9699, 0.5804, 0.5451], ["O", 0.8067, 0.3614, 0.8425], ["O", 0.5782, 0.54, 0.3632], ["Zn", 0.377, 0.6972, 0.8823], ["O", 0.5562, 0.3436, 0.5884], ["Zn", 0.2752, 0.5692, 0.5245], ["O", 0.4191, 0.2997, 0.7604], ["O", 0.289, 0.2003, 0.4876], ["O", 0.713, 0.8886, 0.779], ["Si", 0.9296, 0.7874, 0.8571], ["H", 0.3532, 0.5433, 0.2037], ["H", 0.001, 0.5248, 0.2088], ["H", 0.1967, 0.9855, 0.2099], ["H", 0.9172, 0.7691, 0.2166], ["H", 0.2476, 0.4257, 0.8674], ["H", 0.9301, 0.4931, 0.8892], ["H", 0.9722, 0.3251, 0.8997], ["H", 0.4063, 0.4992, 0.8442]]}, "structure_after_r2scan": {"lattice_angstrom": [[10.97, 0.0, 0.0], [-5.485, 9.5, 0.0], [0.0, 0.0, 27.526]], "sites_fractional": [["W", 0.1569, 0.7616, 0.0567], ["S", 0.8229, 0.4272, 1.0], ["S", 0.8228, 0.4278, 0.1142], ["W", 0.3229, 0.0945, 0.0573], ["S", 0.9888, 0.7603, 0.0001], ["S", 0.9906, 0.7613, 0.1133], ["W", 0.1556, 0.2602, 0.057], ["S", 0.8231, 0.9274, 0.9993], ["S", 0.822, 0.9263, 0.1137], ["W", 0.3228, 0.594, 0.0568], ["S", 0.9894, 0.2613, 0.9999], ["S", 0.9886, 0.2595, 0.1137], ["W", 0.4893, 0.9277, 0.0566], ["S", 0.156, 0.5937, 0.0005], ["S", 0.1567, 0.595, 0.1139], ["W", 0.4897, 0.4271, 0.0568], ["S", 0.1562, 0.094, 0.9999], ["S", 0.1553, 0.0936, 0.1141], ["W", 0.6563, 0.7605, 0.0562], ["S", 0.3224, 0.4267, 0.0], ["S", 0.3227, 0.4269, 0.1138], ["W", 0.8223, 0.0931, 0.0566], ["S", 0.4888, 0.7601, 0.9989], ["S", 0.4902, 0.7611, 0.1134], ["W", 0.6563, 0.2606, 0.0571], ["S", 0.3228, 0.9297, 0.0002], ["S", 0.3232, 0.9276, 0.1142], ["W", 0.8227, 0.5939, 0.057], ["S", 0.4896, 0.2603, 0.9999], ["S", 0.4897, 0.2608, 0.1142], ["W", 0.9891, 0.9273, 0.0567], ["S", 0.6562, 0.5932, 0.9994], ["S", 0.6554, 0.594, 0.1133], ["W", 0.9894, 0.4274, 0.0572], ["S", 0.6561, 0.0944, 0.9996], ["S", 0.656, 0.0934, 0.1139], ["Si", 0.563, 0.4435, 0.7711], ["O", 0.0908, 0.2509, 0.7199], ["O", 0.1504, 0.8984, 0.2358], ["O", 0.3183, 0.8796, 0.5827], ["O", 0.5852, 0.5182, 0.5345], ["O", 0.4632, 0.0832, 0.4812], ["O", 0.5695, 0.9249, 0.5928], ["O", 0.0969, 0.2017, 0.4451], ["O", 0.1566, 0.4568, 0.3909], ["Si", 0.5331, 0.49, 0.4193], ["O", 0.2735, 0.3759, 0.5148], ["O", 0.4478, 0.8832, 0.4199], ["O", 0.6132, 0.5427, 0.7227], ["O", 0.3607, 0.6561, 0.5794], ["Si", 0.6206, 0.5002, 0.5899], ["O", 0.1877, 0.7314, 0.8215], ["O", 0.2528, 0.0743, 0.587], ["Si", 0.5486, 0.0138, 0.4545], ["O", 0.9694, 0.5302, 0.7744], ["Zn", 0.2925, 0.8803, 0.3812], ["Si", 0.7118, 0.08, 0.3653], ["O", 0.7598, 0.3376, 0.5003], ["Si", 0.9263, 0.4338, 0.5075], ["Si", 0.2337, 0.2493, 0.2822], ["Si", 0.6865, 0.4779, 0.3347], ["O", 0.1481, 0.4975, 0.298], ["Si", 0.9906, 0.4362, 0.6564], ["Si", 0.4059, 0.8063, 0.6005], ["O", 0.4071, 0.5828, 0.6983], ["O", 0.5848, 0.3245, 0.3118], ["O", 0.5858, 0.6346, 0.2429], ["O", 0.8182, 0.0648, 0.7089], ["Si", 0.8272, 0.2062, 0.8363], ["Zn", 0.1697, 0.2867, 0.6592], ["O", 0.3982, 0.639, 0.3412], ["Si", 0.2896, 0.6243, 0.688], ["O", 0.0538, 0.8217, 0.3243], ["O", 0.1366, 0.2842, 0.246], ["Zn", 0.9796, 0.6489, 0.3522], ["O", 0.3633, 0.3922, 0.4226], ["O", 0.0095, 0.8801, 0.8109], ["O", 0.5519, 0.7963, 0.8472], ["O", 0.8573, 0.6098, 0.8399], ["O", 0.0502, 0.8015, 0.5893], ["O", 0.917, 0.3281, 0.6124], ["Si", 0.1709, 0.9438, 0.2931], ["O", 0.6674, 0.1385, 0.418], ["O", 0.917, 0.2293, 0.7875], ["Si", 0.2539, 0.2932, 0.4633], ["Zn", 0.0077, 0.2285, 0.3953], ["O", 0.1634, 0.0883, 0.2998], ["O", 0.3751, 0.2843, 0.2532], ["Zn", 0.4215, 0.1844, 0.6278], ["O", 0.8689, 0.2082, 0.3558], ["Si", 0.3346, 0.1771, 0.7194], ["O", 0.601, 0.4047, 0.4449], ["Si", 0.1554, 0.7163, 0.8805], ["Si", 0.5657, 0.62, 0.684], ["O", 0.2554, 0.0083, 0.4145], ["Si", 0.8333, 0.4746, 0.8093], ["Zn", 0.6621, 0.7001, 0.8419], ["O", 0.0895, 0.2334, 0.5948], ["O", 0.9807, 0.4812, 0.4512], ["O", 0.0063, 0.3497, 0.5255], ["O", 0.2617, 0.3523, 0.3289], ["O", 0.721, 0.8327, 0.5458], ["Zn", 0.5298, 0.7644, 0.3921], ["O", 0.3282, 0.9677, 0.3123], ["O", 0.9268, 0.8938, 0.7225], ["O", 0.101, 0.7918, 0.7389], ["O", 0.5374, 0.5218, 0.8157], ["O", 0.4155, 0.099, 0.6928], ["Si", 0.2977, 0.0401, 0.4691], ["O", 0.355, 0.5158, 0.8796], ["Si", 0.2507, 0.4932, 0.3405], ["O", 0.6319, 0.4205, 0.2224], ["O", 0.8182, 0.7984, 0.8812], ["O", 0.6747, 0.0688, 0.8267], ["Si", 0.6836, 0.9543, 0.5491], ["O", 0.4891, 0.8851, 0.7638], ["Si", 0.1184, 0.6737, 0.7692], ["Si", 0.5251, 0.2889, 0.2562], ["Zn", 0.6333, 0.6912, 0.5029], ["O", 0.3012, 0.5562, 0.2234], ["O", 0.1628, 0.4924, 0.6574], ["Zn", 0.4343, 0.9499, 0.7138], ["O", 0.7881, 0.591, 0.5991], ["Si", 0.949, 0.6332, 0.5937], ["O", 0.8093, 0.4809, 0.3692], ["O", 0.2543, 0.6263, 0.4689], ["O", 0.194, 0.0587, 0.7455], ["O", 0.8243, 0.1004, 0.5613], ["Si", 0.7863, 0.9074, 0.7233], ["Zn", 0.5822, 0.3368, 0.5121], ["O", 0.1929, 0.9196, 0.5077], ["Zn", 0.4807, 0.7105, 0.2677], ["O", 0.9034, 0.1811, 0.8821], ["Si", 0.6041, 0.9112, 0.8038], ["O", 0.6211, 0.9715, 0.4971], ["O", 0.6007, 0.0766, 0.3256], ["O", 0.5517, 0.553, 0.6307], ["O", 0.011, 0.4177, 0.2132], ["O", 0.2205, 0.6402, 0.7367], ["O", 0.5035, 0.1337, 0.2452], ["Si", 0.4815, 0.0082, 0.2837], ["Si", 0.937, 0.2217, 0.7301], ["O", 0.3671, 0.7815, 0.6609], ["O", 0.0652, 0.7938, 0.892], ["O", 0.5699, 0.6453, 0.4395], ["O", 0.0706, 0.5476, 0.8935], ["Zn", 0.7441, 0.3501, 0.4248], ["O", 0.6724, 0.7894, 0.6861], ["O", 0.2989, 0.7859, 0.9098], ["O", 0.9853, 0.5772, 0.6439], ["Zn", 0.2274, 0.2154, 0.5566], ["Si", 0.2001, 0.9165, 0.5664], ["Si", 0.0565, 0.9076, 0.755], ["O", 0.4708, 0.8734, 0.2595], ["Si", 0.1413, 0.5704, 0.4272], ["O", 0.9131, 0.3435, 0.7036], ["Si", 0.1437, 0.4362, 0.2438], ["Si", 0.9592, 0.2468, 0.5731], ["O", 0.6981, 0.9315, 0.3759], ["O", 0.7707, 0.5927, 0.2931], ["O", 0.69, 0.4102, 0.7791], ["O", 0.322, 0.2549, 0.6708], ["O", 0.8351, 0.68, 0.2038], ["Si", 0.701, 0.5887, 0.2391], ["O", 0.1429, 0.6857, 0.3906], ["O", 0.9741, 0.5649, 0.5448], ["O", 0.8191, 0.3499, 0.8452], ["O", 0.5863, 0.5212, 0.3638], ["Zn", 0.41, 0.7143, 0.8934], ["O", 0.5598, 0.3287, 0.5887], ["Zn", 0.2783, 0.5488, 0.525], ["O", 0.4254, 0.2917, 0.7602], ["O", 0.3051, 0.1866, 0.4878], ["O", 0.7236, 0.8782, 0.7786], ["Si", 0.9373, 0.7765, 0.8578], ["H", 0.3453, 0.5295, 0.1982], ["H", 0.9971, 0.4964, 0.2076], ["H", 0.2176, 0.9583, 0.2118], ["H", 0.9228, 0.7511, 0.2179], ["H", 0.2564, 0.4457, 0.8796], ["H", 0.9711, 0.4894, 0.8874], ["H", 0.9346, 0.2424, 0.9099], ["H", 0.404, 0.4979, 0.8522]]}, "definitions": "The barrier for holes is the channel's valence edge less the insulator's, and that for electrons is the insulator's conduction edge less the channel's. By our own rule, the glass's valence edge passes over one filled level for every 20 anions, which in oxides usually puts it 0.2 to 0.7 eV under the highest, and with nitrogen can put it further. Its conduction edge passes over up to as many empty levels that are spread over fewer than ten atoms.", "run_times": ["r²SCAN and HSE06 on the channel in our DFT code, 2 runs (3 to 12 atoms): 22 to 28 s each on 16 vCPUs (AMD EPYC, Intel Xeon).", "melt, quench and vibrations of the glass with PET-MAD, 6 runs (119 atoms): 2,493 to 3,565 s each on 4 vCPUs (AMD EPYC).", "r²SCAN relaxation of the glass in our DFT code, 6 runs (119 atoms): 314 to 859 s each on 16 vCPUs (AMD EPYC).", "levels of the glass in our DFT code, once with HSE06 and twice with dielectric-dependent PBE0, 6 runs (119 atoms): 268 to 503 s each on 16 vCPUs (AMD EPYC, Intel Xeon).", "melt and quench of the film with PET-MAD, 16 runs (147 atoms): 1,758 to 3,210 s each on 4 vCPUs (AMD EPYC).", "relaxation of the sheet on the film with PET-MAD and D3, 16 runs (183 atoms): 460 to 771 s each on 4 vCPUs (AMD EPYC).", "r²SCAN+rVV10 relaxation of the stack in our DFT code, 16 runs (183 atoms): 66 to 204 s each on 16 vCPUs (AMD EPYC, Intel Xeon)."]}